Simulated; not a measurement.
{"formula": "SeBr3Cl", "space_group": "Pmn2_1", "property": "effective masses", "method": {"name": "r²SCAN+rVV10 without spin–orbit coupling or phonons, as the bare bands' conductivity masses, averaged over each edge's carriers at 300 K", "program": "The DFT code and BoltzTraP2 26.3.1", "known_error": "In our tests against HSE06 with spin–orbit coupling, r²SCAN's mean masses were 8% off for the electrons of 12 semiconductors and 13% off for the holes of nine, which were mostly too light."}, "notes": ["A carrier's mass is the harmonic mean over directions.", "The distance to the next band is the least at one k-point, among the states within 0.1 eV of the edge.", "Spin–orbit coupling splits a degenerate valence top, and can make the holes' density-of-states mass lighter.", "Coordinates of k are in the reciprocal axes of the conventional cell.", "The remaining notes are on the crystal's structure and ground state.", "The gap of a halide in r²SCAN+rVV10 is typically 25 to 35% too narrow, by our tests."], "caution": "The crystal's structure or ground state is in some doubt; see the notes after the results.", "structure": {"cell": {"a": 8.898, "b": 8.281, "c": 4.295}, "sites": [["Se", "2a", 0, 0.1874, 0], ["Br", "2a", 0, 0.8419, 0.1428], ["Br", "4b", 0.222, 0.1923, 0.3173], ["Cl", "2a", 0, 0.4467, 0.8815]], "relaxed_in": "r²SCAN+rVV10", "starting_structure": "a calculated one from the Alexandria database"}, "values": {"electron_mass_mₑ": 1.5, "electron_masses_by_direction_mₑ": {"along a": 0.63, "along c": 3.0, "along b": 32}, "electron_density_of_states_mass_mₑ": 3.1, "effective_density_of_conduction_states_at_300_K_per_cm3": 1.4e+20, "conduction_bottom_at": "zone-boundary point k = (0, 0.5, 0)", "distance_to_the_next_conduction_band_eV": 0.1, "hole_mass_mₑ": 1.2, "hole_masses_by_direction_mₑ": {"along a": 0.56, "along c": 1.6, "along b": 6.8}, "hole_density_of_states_mass_mₑ": 3.1, "effective_density_of_valence_states_at_300_K_per_cm3": 1.4e+20, "valence_top_at": "zone-boundary point k = (0.5, 0.5, 0.5)", "distance_to_the_next_valence_band_eV": 0.0}, "ground_state": {"method": "r²SCAN+rVV10", "program": "dft", "energy_above_hull_meV_per_atom": 49, "magnetic_order": "none"}, "notes_on_the_results": {"notes": ["Two bands meet at the valence top, to within 5 meV.", "The remaining notes are on the crystal's structure and ground state.", "The crystal's relaxation moved far from the starting structure."]}, "run_times": {"this_property": ["r²SCAN+rVV10 single point with band energies (10 atoms, 32 k-points, bands at 40 k-points): 18 s on 4 vCPUs (Intel Xeon).", "r²SCAN+rVV10 single point with band energies, 5 runs (10 atoms, 32 k-points): from 22 s (bands at 261 k-points) to 34 s (bands at 320 k-points) on 16 vCPUs (Intel Xeon), summing to 2.2 min.", "BoltzTraP2, band interpolation and Boltzmann transport (10 atoms, 6 bands, 762 irreducible k-points): 16 s on 4 vCPUs (Intel Xeon).", "Together these used 37 vCPU-minutes."]}}